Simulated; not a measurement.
{"formula": "NiIr3Ge4", "space_group": "Pm", "property": "Bader charges", "method": {"name": "r²SCAN, with Bader's analysis of the density", "program": "our DFT code", "known_error": "In our tests on over 100 crystals, our DFT code's and VASP's mean charges of an element differed by 0.01 e in the median, and by about 0.3 e at most, in perchlorates, where our DFT code's match a calculation with all the electrons."}, "notes": ["Sites are numbered by element in the order of the structure's list, and are given only where an element's atoms differ by 0.05 e or more.", "A Bader charge is not an oxidation state: in a salt it's usually smaller, and in an alloy it also counts how the atoms share the space.", "Our own script averages the atoms' charges, and gives any maximum of the density on a bond between two like atoms of a non-metal or metalloid to those atoms.", "Electrons between the atoms, as in an electride, count as an atom's unless the density has a maximum there.", "The values leave out spin–orbit coupling."], "values": {"mean_charges_e": {"Ni": -0.01, "Ir": -0.67, "Ge": 0.5}, "charges_of_unlike_sites_e": {"Ir1": -0.73, "Ir2": -0.62, "Ir3": -0.65, "Ge1": 0.54, "Ge2": 0.54, "Ge3": 0.51, "Ge4": 0.42}, "mean_basin_volumes_Å3": {"Ni": 12.2, "Ir": 18.5, "Ge": 13.3}}, "structure": {"cell": {"a": 5.487, "b": 3.543, "c": 6.219, "beta": 90.16}, "sites": [["Ni", "1a", 0, 0, 0], ["Ir", "1a", 0.5, 0, 0.0883], ["Ir", "1b", 0.4977, 0.5, 0.4932], ["Ir", "1b", 0.9956, 0.5, 0.5896], ["Ge", "1a", 0.1906, 0, 0.3701], ["Ge", "1a", 0.69, 0, 0.7197], ["Ge", "1b", 0.3074, 0.5, 0.8713], ["Ge", "1b", 0.8101, 0.5, 0.2075]], "relaxed_in": "r²SCAN", "starting_structure": "a calculated one from the Open Quantum Materials Database"}, "ground_state": {"method": "r²SCAN", "program": "our DFT code", "energy_above_hull_meV_per_atom": 0, "magnetic_order": "none"}, "run_times": {"this_property": ["Our DFT code, r²SCAN single point with Bader charges (8 atoms, 672 k-points): 27 s on 16 vCPUs (AMD EPYC)."]}}